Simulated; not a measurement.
{"material": "amorphous Hf₆₁Ta₃₁Ba₈ oxide", "nominal_atomic_percent": {"Ba": 2.6, "Hf": 19.84, "O": 67.48, "Ta": 10.08}, "how_its_cells_were_made": "The learned potential PET-MAD-S 1.6 cooled 6 melts of about 100 atoms (starting temperature 4400 to 4500 K) at 97 to 99 K/ps, with its pressure corrected to DFT's, to 45% of their starting temperature, and then to 300 K in a few ps. VASP, in r²SCAN+rVV10 without spin, then relaxed each glass's atoms and volume at 0 K. Springs kept the hot anions from pairing. So fast a quench leaves more disorder than a real glass has, and the composition may really crystallise or unmix.", "cell": "Number 3 of 6. One cell's values scatter about the glass's.", "atoms_in_the_cell": {"Ba": 3, "Hf": 20, "O": 68, "Ta": 10}, "structure": {"method": "A learned potential's quench, last relaxed in r²SCAN+rVV10 by our DFT code.", "cubic_cell_side_angstrom": 10.988, "positions_angstrom": {"Ba": [[1.21, 0.74, 1.82], [7.13, 4.88, 7.99], [4.1, 0.46, 6.45]], "Hf": [[8.81, 10.23, 4.03], [0.1, 4.56, 2.81], [4.5, 8.02, 7.71], [6.31, 8.42, 2.61], [8.43, 0.37, 1.19], [0.98, 2.51, 7.47], [7.34, 8.73, 9.81], [3.1, 4.92, 7.9], [8.67, 6.5, 3.89], [2.16, 4.29, 0.56], [4.85, 6.18, 4.75], [3.83, 2.16, 10.15], [7.5, 8.29, 6.44], [10.58, 5.19, 6.21], [4.74, 10.01, 0.01], [9.36, 2.49, 4.48], [9.87, 8.39, 1.41], [6.54, 3.92, 3.06], [5.05, 5.85, 0.11], [3.34, 8.0, 2.38]], "O": [[6.68, 5.88, 3.92], [5.95, 2.18, 2.26], [3.12, 8.82, 0.42], [0.59, 6.97, 5.93], [8.53, 1.18, 3.08], [1.99, 2.45, 10.95], [3.77, 4.69, 5.93], [3.05, 9.14, 6.66], [6.23, 8.71, 0.58], [1.32, 0.57, 6.83], [2.9, 2.84, 8.4], [10.01, 10.28, 2.2], [2.62, 8.55, 8.96], [5.68, 6.68, 6.48], [0.07, 3.4, 9.27], [4.64, 9.81, 2.23], [10.38, 3.09, 6.27], [7.49, 3.2, 4.62], [7.83, 7.64, 8.27], [2.3, 2.55, 5.79], [0.62, 8.26, 0.45], [7.5, 8.37, 4.34], [3.86, 0.8, 0.81], [10.0, 0.63, 5.11], [9.88, 8.46, 3.78], [10.34, 1.13, 8.22], [6.47, 0.24, 0.29], [2.81, 6.76, 7.19], [8.06, 2.21, 8.49], [7.41, 10.55, 8.87], [8.77, 6.56, 5.88], [8.14, 7.25, 1.9], [8.8, 9.45, 0.11], [8.95, 4.26, 10.32], [1.66, 9.14, 2.96], [9.71, 5.34, 8.06], [10.72, 2.65, 3.04], [5.79, 9.24, 6.78], [9.62, 6.67, 10.8], [10.17, 1.09, 0.06], [10.82, 6.64, 2.88], [1.18, 4.63, 4.65], [2.44, 6.87, 3.83], [8.65, 4.74, 2.3], [7.94, 2.0, 10.92], [4.12, 4.04, 0.04], [3.34, 1.82, 3.51], [0.09, 9.37, 8.03], [6.46, 4.69, 1.08], [9.7, 4.74, 4.42], [0.2, 4.81, 0.72], [5.52, 0.32, 4.35], [8.87, 9.77, 6.19], [0.51, 7.12, 8.95], [1.84, 5.42, 9.77], [0.72, 9.33, 5.58], [4.49, 6.03, 9.06], [4.74, 0.45, 9.36], [5.04, 6.89, 1.84], [4.72, 8.02, 3.99], [1.21, 4.61, 7.34], [6.92, 6.42, 10.4], [4.62, 4.36, 3.66], [2.1, 3.99, 2.51], [2.88, 6.41, 0.79], [7.44, 10.07, 2.51], [5.28, 8.78, 9.38], [5.63, 2.8, 9.27]], "Ta": [[6.7, 1.2, 9.55], [1.94, 7.52, 10.39], [2.82, 3.66, 4.43], [0.81, 7.95, 4.15], [8.2, 5.52, 0.59], [10.72, 5.43, 9.63], [10.61, 10.75, 6.85], [4.79, 0.84, 2.79], [1.46, 8.26, 7.23], [9.55, 2.26, 9.72]]}}, "density": {"method": "The volume that VASP's r²SCAN+rVV10 gave after the learned potential's quench.", "known_error": "It was 4% from the measured density (root mean square) in 45 oxide glasses and dense films.", "g_per_cm3": 8.61}, "thermal_conductivity": {"method": "Calculated by the harmonic theory of Allen and Feldman, in r²SCAN+rVV10 without spin, by our plane-wave PAW DFT code. That relaxed the cell's atoms again at its volume, to 0.003 eV/Å, and found its force constants by perturbation theory, at 500 eV and Γ. They were interpolated to 4×4×4 wavevectors, with the long-ranged forces of the Born charges. A mode's diffusivity sums its couplings to the others by the heat flux, and we gave that sum's delta function a Gaussian's standard deviation of 1.1 meV, which is four spacings of the lower half of the modes. The modes have Bose–Einstein statistics, and the structure is frozen at every temperature. Anharmonicity, the long free paths of sound waves, any electrons' heat and a film's interfaces are left out.", "known_error": "It usually reads low, and it failed its check on films. For about 55 bulk oxide glasses at room temperature, it gave a median 0.8 of the measured value, and 0.65 to 1.1 for eight in ten. About a quarter of those were measured as diffusivities, which we multiplied by our own heat capacities. For 19 oxide and nitride films the median was 0.8 too, but that range was 0.5 to 1.6, and it predicted the changes between one laboratory's films no better than assuming none. In–Zn and In–Ga–Zn oxides read 0.45 to 0.75, and no oxide of Hf or Zr could be checked. Other temperatures are nearly unchecked, and the cold values can be much lower still, as Si₃N₄'s was at 100 K.", "at_300_k_w_per_m_k": 0.718, "along_x_y_and_z_at_300_k_w_per_m_k": [0.762, 0.67, 0.72], "by_temperature_w_per_m_k": {"100 K": 0.353, "150 K": 0.485, "200 K": 0.587, "250 K": 0.662, "300 K": 0.718, "400 K": 0.788, "500 K": 0.827, "600 K": 0.851}}, "dielectric_response": {"method": "Perturbation theory in r²SCAN+rVV10 by our DFT code, on a shifted 2×2×2 mesh, with the ions' part from the harmonic modes at Γ. One soft mode can dominate that part in a cell.", "known_error": "These weren't themselves checked against measurements. In 356 oxide cells both constants were a median 2% above those of a method in VASP, whose static constant erred by about 25% against measured oxides. That one was 1.6 to 1.8 times too high for five of nine films with much La or Zr, and only 0.4 to 0.6 of the four highest measured constants, those of Nb₂O₅, SrTa₂O₆, LaLuO₃ and a bismuth borate.", "electronic_dielectric_constant": 4.27, "static_dielectric_constant": 18.0, "mean_born_charges_e": {"Ba": 2.93, "Hf": 4.95, "O": -2.42, "Ta": 5.66}}, "run_times": ["r²SCAN+rVV10 relaxation, perturbation theory with a field and Allen–Feldman sums in our DFT code (101 atoms): 900 s on 16 vCPUs (AMD EPYC)."]}